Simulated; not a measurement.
{"formula": "Y6O5F8", "space_group": "C222", "property": "spin–orbit splittings at the band edges", "method": {"name": "r²SCAN with spin–orbit coupling", "program": "dft", "known_error": "In our tests on 11 semiconductors with no atom heavier than tellurium, r²SCAN's split-off energies were typically 5% under the measured ones (in Carrier and Wei, arXiv:cond-mat/0403409), while its gaps are usually too narrow, and its spin splittings have had only one test against measurement (Sakano et al., arXiv:1205.3005)."}, "notes": ["The bands, and so the gap, were made self-consistent with spin–orbit coupling, with no atom moved.", "Coordinates of k are in the reciprocal axes of the conventional cell.", "The remaining notes are on the crystal's structure and ground state.", "The gap in r²SCAN is typically 20 to 30% too narrow, by our tests."], "caution": "The crystal's structure or ground state is in some doubt; see the notes after the results.", "values": {"r²SCAN_gap_without_the_coupling_eV": 5.53, "r²SCAN_gap_with_the_coupling_eV": 5.53, "valence_top_at": "zone-boundary point k = (0, 1, 0)", "conduction_bottom_at": "zone-boundary point k = (0, 0, 0.5)", "valence_spin_splitting_meV": 0, "valence_spin_splitting_coefficient_α_eV_Å": "under 0.05", "conduction_spin_splitting_meV": 0, "conduction_spin_splitting_coefficient_α_eV_Å": "under 0.05"}, "structure": {"cell": {"a": 5.457, "b": 17.274, "c": 5.463}, "sites": [["Y", "4k", 0.25, 0.25, 0.7964], ["Y", "8l", 0.2318, 0.0877, 0.213], ["O", "2a", 0, 0, 0], ["O", "4g", 0, 0.1705, 0], ["O", "4g", 0, 0.3396, 0], ["F", "2b", 0, 0.5, 0], ["F", "2d", 0, 0, 0.5], ["F", "4h", 0, 0.1473, 0.5], ["F", "4h", 0, 0.2906, 0.5], ["F", "4h", 0, 0.4315, 0.5]], "relaxed_in": "r²SCAN", "starting_structure": "a calculated one from the Materials Project"}, "ground_state": {"method": "r²SCAN", "program": "dft", "energy_above_hull_meV_per_atom": 77, "magnetic_order": "none"}, "notes_on_the_results": {"notes": ["Without the coupling, neither edge is a threefold level that lies clear of the other bands, so no split-off energy is given.", "Spins at the valence edge: the band's two branches lie within 1 meV of each other. Near the zone-boundary point k = (0, 1, 0) they have no splitting that is linear in k, or one with a coefficient under 0.05 eV Å. The fit gives about 0.005, which is too small to be resolved here.", "Spins at the conduction edge: the band's two branches lie within 1 meV of each other. Near the zone-boundary point k = (0, 0, 0.5) they have no splitting that is linear in k, or one with a coefficient under 0.05 eV Å. The fit gives about 0.033, which is too small to be resolved here.", "The remaining notes are on the crystal's structure and ground state.", "The crystal's relaxation began in space group C2 with 19 atoms in the primitive cell, and ended within 0.03 Å of the higher symmetry of space group C222.", "Another structure of this formula, one from the Materials Project in space group P2_1/c, lies 64 meV per atom below the crystal."]}, "run_times": {"this_property": ["r²SCAN+SOC single point with band energies (19 atoms, 36 k-points, with a search for the band edges over many further k-points): 51 s on 16 vCPUs (AMD EPYC)."]}}